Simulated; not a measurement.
{"series": "Quadrupole couplings: oxygen vacancies in amorphous In–Ga–Zn oxide (In:Ga:Zn = 2:3:1)", "what_changes": "the site", "about": "These values are gathered from the members' own records, and the series may have further members that aren't given here. A pair of members is compared in the methods that have both. The methods disagree on it if two put it in opposite orders, each by more than any stated margin, and it's otherwise too close to tell if one is within that margin. Signs are counted likewise. A percentage is null where the mean size is within the margin. Agreement between methods doesn't show that they're right.", "quantities": [{"quantity": "the size of ⁷¹Ga's C_Q at a metal with a share of the trapped electrons at charge 0, in MHz", "methods_and_checks": ["Plane-wave PAW DFT in VASP 6.6.1, with the potentials In_d, Ga_d_GW, Zn, O and H, at 450 eV, in a periodic amorphous cell of about 72 metal atoms, made self-consistent at the one k-point (¼, ¼, ¼). Each run begins with a rough one in PBEsol, which in a charged cell gives a BRMIX warning, as it starts from neutral atoms. Every run is a single point at a structure that r²SCAN relaxed in our DFT code, in a cell that a learned potential had quenched. A defect's structure is a minimum from a search about one site. It needn't be the lowest there, nor its charge the stable one. Its O are matched to the perfect film's by the least movement, which also names any vacant site, and a distance from the defect is from the nearest of that site and its H. r²SCAN and LAK are meta-GGAs, and HSE06 is a screened hybrid. A quadrupole coupling, as NMR sees it, is C_Q = eQV_zz/h, where V_zz is the largest principal value in size of the electric field gradient at the nucleus, with the atoms at rest and no spin. η is that tensor's asymmetry, from 0 to 1, and near 1 the sign of C_Q means little. Phys. 116, 1328, 2018), the last good to 8%. The cores are frozen, so their polarisation is left out. The atoms described are any H, any hydroxyl's O, the nearest metal to any H on metal and, where electrons are trapped, the nearby metal or pair of metals whose spheres gain most s electrons in r²SCAN. Beside an H, those must also match the metals that hold the electrons in our DFT code. If that leaves no O or no metal, the most changed one is added, which is that within 4 Å whose 1s level the defect moves most, up or down. In, Ga and Zn count as bonded to O within 2.65, 2.35 and 2.5 Å, and to H within 2.45, 2.2 and 2.25, and H to O within 1.3. Against PySCF's r²SCAN with all electrons in 11 small molecules, the gradients at In, Ga and Zn were on average 10 to 12% too small with the usual potentials, and 2 to 4% with semicore ones, which free the next s and p shells. With either they were about 4% too small at O, and 3% too large at H. In four cells of amorphous InGaZnO₄, semicore potentials raised In's by 10%, Ga's by 9% and Zn's by 4%. No value here is corrected for that. In five defects' cells with the usual potentials, a cutoff of 600 eV or four k-points moved an element's in r²SCAN by under 1% on average. No larger cell was tried, and no second code has repeated a film. Against seven measured couplings of Zn, Ga and O in crystalline oxides and hydroxides, r²SCAN's median miss was 20%, which misses our bar of 15%, LAK's 20% and HSE06's 18%. r²SCAN's were 20 to 26% too small at three Ga, 43% at the one Zn, and up to 17% too large at three O. With semicore potentials, which we tried afterwards, its median miss was 18%. We found none at In or H, or in a film."], "members": [{"member": "cell 1, site 162, Ga 37 (3 O)", "r²SCAN": 20.3, "LAK": 21.7, "HSE06": 21.1}, {"member": "cell 1, site 162, Ga 43 (3 O)", "r²SCAN": 5.4, "LAK": 4.9, "HSE06": 5.4}, {"member": "cell 1, site 82, Ga 30 (3 O)"}, {"member": "cell 1, site 86, Ga 29 (3 O)", "LAK": 21.3, "HSE06": 20.5}, {"member": "cell 2, site 117, Ga 29 (3 O)", "r²SCAN": 20.8, "LAK": 21.8, "HSE06": 21.9}, {"member": "cell 2, site 117, Ga 45 (3 O)", "r²SCAN": 40.1, "LAK": 40.8, "HSE06": 41.4}, {"member": "cell 2, site 132, Ga 56 (3 O)", "r²SCAN": 26.4, "LAK": 26.9, "HSE06": 27.5}, {"member": "cell 2, site 93, Ga 47 (4 O)"}, {"note": "Its form leaves a lasting rearrangement of the film.", "r²SCAN": 22.7, "LAK": 24.3}, {"note": "Its form leaves a lasting rearrangement of the film.", "r²SCAN": 21.8, "LAK": 22.7}, {"member": "cell 3, site 127, Ga 44 (3 O)", "r²SCAN": 13.1, "LAK": 14.6, "HSE06": 13.7}, {"r²SCAN": 20.6, "LAK": 20.8, "HSE06": 21.4}, {"r²SCAN": 7.6, "LAK": 8.3, "HSE06": 7.9}, {"member": "cell 4, site 168, Ga 50 (3 O)", "r²SCAN": 21.6, "LAK": 22.3}, {"r²SCAN": 7.8, "LAK": 8.9, "HSE06": 8.1}, {"member": "cell 5, site 122, Ga 28 (3 O)", "r²SCAN": 23.4, "LAK": 24.9, "HSE06": 24.5}, {"member": "cell 5, site 122, Ga 33 (3 O)", "r²SCAN": 13.2, "LAK": 14.5}, {"member": "cell 6, site 116, Ga 43 (3 O)", "r²SCAN": 18.8, "HSE06": 20.1}, {"member": "cell 6, site 116, Ga 52 (3 O)", "r²SCAN": 28.6, "LAK": 29.3, "HSE06": 29.9}, {"member": "cell 6, site 147, Ga 29 (3 O)", "r²SCAN": 34.9, "LAK": 36.6, "HSE06": 36.3}, {"member": "cell 6, site 72, Ga 46 (3 O)", "r²SCAN": 6.5, "LAK": 6.8, "HSE06": 6.9}, {"member": "cell 6, site 72, Ga 54 (3 O)", "r²SCAN": 20.6, "LAK": 21.5, "HSE06": 21.5}, {"member": "cell 7, site 124, Ga 27 (3 O)", "note": "Its form leaves a lasting rearrangement of the film.", "r²SCAN": 13.1, "LAK": 14.7, "HSE06": 13.6}, {"member": "cell 7, site 98, Ga 50 (3 O)", "r²SCAN": 24.6, "LAK": 26.0, "HSE06": 26.0}, {"member": "cell 8, site 117, Ga 36 (3 O)", "r²SCAN": 16.3, "HSE06": 16.7}, {"note": "Its form leaves a lasting rearrangement of the film.", "LAK": 16.6, "HSE06": 15.1}]}, {"quantity": "the size of ⁷¹Ga's C_Q at the most changed metal within 4 Å at charge +2, in MHz", "methods_and_checks": ["Plane-wave PAW DFT in VASP 6.6.1, with the potentials In_d, Ga_d_GW, Zn, O and H, at 450 eV, in a periodic amorphous cell of about 72 metal atoms, made self-consistent at the one k-point (¼, ¼, ¼). Each run begins with a rough one in PBEsol, which in a charged cell gives a BRMIX warning, as it starts from neutral atoms. Every run is a single point at a structure that r²SCAN relaxed in our DFT code, in a cell that a learned potential had quenched. A defect's structure is a minimum from a search about one site. It needn't be the lowest there, nor its charge the stable one. Its O are matched to the perfect film's by the least movement, which also names any vacant site, and a distance from the defect is from the nearest of that site and its H. r²SCAN and LAK are meta-GGAs, and HSE06 is a screened hybrid. A quadrupole coupling, as NMR sees it, is C_Q = eQV_zz/h, where V_zz is the largest principal value in size of the electric field gradient at the nucleus, with the atoms at rest and no spin. η is that tensor's asymmetry, from 0 to 1, and near 1 the sign of C_Q means little. Phys. 116, 1328, 2018), the last good to 8%. The cores are frozen, so their polarisation is left out. The atoms described are any H, any hydroxyl's O, the nearest metal to any H on metal and, where electrons are trapped, the nearby metal or pair of metals whose spheres gain most s electrons in r²SCAN. Beside an H, those must also match the metals that hold the electrons in our DFT code. If that leaves no O or no metal, the most changed one is added, which is that within 4 Å whose 1s level the defect moves most, up or down. In, Ga and Zn count as bonded to O within 2.65, 2.35 and 2.5 Å, and to H within 2.45, 2.2 and 2.25, and H to O within 1.3. Against PySCF's r²SCAN with all electrons in 11 small molecules, the gradients at In, Ga and Zn were on average 10 to 12% too small with the usual potentials, and 2 to 4% with semicore ones, which free the next s and p shells. With either they were about 4% too small at O, and 3% too large at H. In four cells of amorphous InGaZnO₄, semicore potentials raised In's by 10%, Ga's by 9% and Zn's by 4%. No value here is corrected for that. In five defects' cells with the usual potentials, a cutoff of 600 eV or four k-points moved an element's in r²SCAN by under 1% on average. No larger cell was tried, and no second code has repeated a film. Against seven measured couplings of Zn, Ga and O in crystalline oxides and hydroxides, r²SCAN's median miss was 20%, which misses our bar of 15%, LAK's 20% and HSE06's 18%. r²SCAN's were 20 to 26% too small at three Ga, 43% at the one Zn, and up to 17% too large at three O. With semicore potentials, which we tried afterwards, its median miss was 18%. We found none at In or H, or in a film."], "members": [{"member": "cell 1, site 162, Ga 47 (6 O)", "r²SCAN": 6.1, "LAK": 6.2, "HSE06": 6.3}, {"r²SCAN": 16.6, "LAK": 16.6, "HSE06": 17.2}, {"member": "cell 2, site 117, Ga 55 (4 O)", "r²SCAN": 24.6, "LAK": 24.7, "HSE06": 25.7}, {"member": "cell 2, site 132, Ga 56 (4 O)", "note": "Its form leaves a lasting rearrangement of the film.", "r²SCAN": 28.5, "LAK": 28.7, "HSE06": 29.9}, {"member": "cell 2, site 158, Ga 25 (5 O)", "r²SCAN": 17.7, "HSE06": 18.4}, {"member": "cell 2, site 93, Ga 47 (4 O)", "r²SCAN": 24.8, "LAK": 24.7, "HSE06": 25.7}, {"note": "Its form leaves a lasting rearrangement of the film. Its form lies over another that a wider search found at its site."}, {"member": "cell 3, site 127, Ga 37 (4 O)", "note": "Its form leaves a lasting rearrangement of the film. Its form lies over another that a wider search found at its site.", "r²SCAN": 15.7, "LAK": 15.7, "HSE06": 16.3}, {"member": "cell 3, site 127, from a later search, Ga 46 (4 O)", "note": "Its form leaves a lasting rearrangement of the film.", "r²SCAN": 18.5, "LAK": 18.5}, {"note": "Its form leaves a lasting rearrangement of the film.", "r²SCAN": 29.6, "LAK": 29.8, "HSE06": 30.7}, {"member": "cell 4, site 168, Ga 50 (3 O)", "note": "Its form leaves a lasting rearrangement of the film.", "r²SCAN": 63.3, "LAK": 63.2, "HSE06": 65.8}, {"member": "cell 5, site 122, Ga 28 (5 O)", "note": "Its form leaves a lasting rearrangement of the film.", "HSE06": 14.4}, {"member": "cell 6, site 116, Ga 30 (4 O)", "note": "Its form leaves a lasting rearrangement of the film.", "r²SCAN": 13.1, "LAK": 13.1, "HSE06": 13.7}, {"member": "cell 6, site 147, Ga 40 (4 O)", "r²SCAN": 19.6, "HSE06": 20.3}, {"member": "cell 7, site 98, Ga 50 (4 O)", "r²SCAN": 21.2, "LAK": 21.4, "HSE06": 22.0}]}, {"quantity": "the size of ¹⁷O's C_Q at the most changed O within 4 Å at charge 0, in MHz", "methods_and_checks": ["Plane-wave PAW DFT in VASP 6.6.1, with the potentials In_d, Ga_d_GW, Zn, O and H, at 450 eV, in a periodic amorphous cell of about 72 metal atoms, made self-consistent at the one k-point (¼, ¼, ¼). Each run begins with a rough one in PBEsol, which in a charged cell gives a BRMIX warning, as it starts from neutral atoms. Every run is a single point at a structure that r²SCAN relaxed in our DFT code, in a cell that a learned potential had quenched. A defect's structure is a minimum from a search about one site. It needn't be the lowest there, nor its charge the stable one. Its O are matched to the perfect film's by the least movement, which also names any vacant site, and a distance from the defect is from the nearest of that site and its H. r²SCAN and LAK are meta-GGAs, and HSE06 is a screened hybrid. A quadrupole coupling, as NMR sees it, is C_Q = eQV_zz/h, where V_zz is the largest principal value in size of the electric field gradient at the nucleus, with the atoms at rest and no spin. η is that tensor's asymmetry, from 0 to 1, and near 1 the sign of C_Q means little. Phys. 116, 1328, 2018), the last good to 8%. The cores are frozen, so their polarisation is left out. The atoms described are any H, any hydroxyl's O, the nearest metal to any H on metal and, where electrons are trapped, the nearby metal or pair of metals whose spheres gain most s electrons in r²SCAN. Beside an H, those must also match the metals that hold the electrons in our DFT code. If that leaves no O or no metal, the most changed one is added, which is that within 4 Å whose 1s level the defect moves most, up or down. In, Ga and Zn count as bonded to O within 2.65, 2.35 and 2.5 Å, and to H within 2.45, 2.2 and 2.25, and H to O within 1.3. Against PySCF's r²SCAN with all electrons in 11 small molecules, the gradients at In, Ga and Zn were on average 10 to 12% too small with the usual potentials, and 2 to 4% with semicore ones, which free the next s and p shells. With either they were about 4% too small at O, and 3% too large at H. In four cells of amorphous InGaZnO₄, semicore potentials raised In's by 10%, Ga's by 9% and Zn's by 4%. No value here is corrected for that. In five defects' cells with the usual potentials, a cutoff of 600 eV or four k-points moved an element's in r²SCAN by under 1% on average. No larger cell was tried, and no second code has repeated a film. Against seven measured couplings of Zn, Ga and O in crystalline oxides and hydroxides, r²SCAN's median miss was 20%, which misses our bar of 15%, LAK's 20% and HSE06's 18%. r²SCAN's were 20 to 26% too small at three Ga, 43% at the one Zn, and up to 17% too large at three O. With semicore potentials, which we tried afterwards, its median miss was 18%. We found none at In or H, or in a film."], "members": [{"member": "cell 1, site 162, O 135 (InGa3)", "r²SCAN": 3.89, "LAK": 3.72, "HSE06": 3.98}, {"member": "cell 1, site 86, O 162 (In2GaZn)", "r²SCAN": 1.06, "LAK": 1.04, "HSE06": 1.11}, {"r²SCAN": 2.99, "LAK": 2.84, "HSE06": 3.16}, {"r²SCAN": 4.4, "LAK": 4.04}, {"member": "cell 2, site 158, O 78 (InGa2)", "note": "Its form is shallow in r²SCAN, and may ionise in a larger cell.", "r²SCAN": 4.3, "LAK": 4.05, "HSE06": 4.49}, {"note": "Its form leaves a lasting rearrangement of the film.", "r²SCAN": 5.37, "LAK": 4.97, "HSE06": 5.55}, {"member": "cell 3, site 127, O 126 (Ga2Zn)", "r²SCAN": 5.26, "LAK": 4.91, "HSE06": 5.41}, {"r²SCAN": 3.76, "LAK": 3.35, "HSE06": 4.04}, {"r²SCAN": 5.19, "LAK": 4.84, "HSE06": 5.39}, {"member": "cell 4, site 163, O 128 (GaZn2)", "r²SCAN": 4.55, "HSE06": 4.73}, {"r²SCAN": 4.95, "HSE06": 5.23}, {"r²SCAN": 2.87, "LAK": 2.74, "HSE06": 2.94}, {"member": "cell 5, site 122, O 114 (InGa2)", "r²SCAN": 5.65, "LAK": 5.31, "HSE06": 5.86}, {"r²SCAN": 2.73, "LAK": 2.57, "HSE06": 2.88}, {"member": "cell 5, site 98, O 147 (In2Ga)", "LAK": 3.91, "HSE06": 4.43}, {"member": "cell 6, site 116, O 154 (In2Ga)", "r²SCAN": 4.9, "LAK": 4.58, "HSE06": 5.13}, {"member": "cell 6, site 147, O 150 (InGa2)", "r²SCAN": 5.31, "LAK": 4.98, "HSE06": 5.48}, {"member": "cell 6, site 72, O 151 (InGa2)", "r²SCAN": 4.61, "LAK": 4.23, "HSE06": 4.84}, {"member": "cell 7, site 124, O 126 (Ga3)", "note": "Its form leaves a lasting rearrangement of the film.", "r²SCAN": 3.97, "LAK": 3.77, "HSE06": 4.11}, {"r²SCAN": 2.5, "LAK": 2.31, "HSE06": 2.66}, {"member": "cell 7, site 93, O 128 (In2Ga)", "r²SCAN": 5.36, "LAK": 4.91, "HSE06": 5.59}, {"r²SCAN": 4.45, "LAK": 4.2, "HSE06": 4.65}, {"member": "cell 8, site 117, O 116 (InGa2Zn)", "r²SCAN": 4.79, "LAK": 4.53, "HSE06": 4.94}, {"note": "Its form leaves a lasting rearrangement of the film.", "r²SCAN": 1.9, "LAK": 1.74, "HSE06": 2.05}, {"r²SCAN": 3.63, "LAK": 3.41, "HSE06": 3.73}, {"r²SCAN": 4.4, "LAK": 4.13, "HSE06": 4.53}]}, {"quantity": "the size of ¹⁷O's C_Q at the most changed O within 4 Å at charge +2, in MHz", "methods_and_checks": ["Plane-wave PAW DFT in VASP 6.6.1, with the potentials In_d, Ga_d_GW, Zn, O and H, at 450 eV, in a periodic amorphous cell of about 72 metal atoms, made self-consistent at the one k-point (¼, ¼, ¼). Each run begins with a rough one in PBEsol, which in a charged cell gives a BRMIX warning, as it starts from neutral atoms. Every run is a single point at a structure that r²SCAN relaxed in our DFT code, in a cell that a learned potential had quenched. A defect's structure is a minimum from a search about one site. It needn't be the lowest there, nor its charge the stable one. Its O are matched to the perfect film's by the least movement, which also names any vacant site, and a distance from the defect is from the nearest of that site and its H. r²SCAN and LAK are meta-GGAs, and HSE06 is a screened hybrid. A quadrupole coupling, as NMR sees it, is C_Q = eQV_zz/h, where V_zz is the largest principal value in size of the electric field gradient at the nucleus, with the atoms at rest and no spin. η is that tensor's asymmetry, from 0 to 1, and near 1 the sign of C_Q means little. Phys. 116, 1328, 2018), the last good to 8%. The cores are frozen, so their polarisation is left out. The atoms described are any H, any hydroxyl's O, the nearest metal to any H on metal and, where electrons are trapped, the nearby metal or pair of metals whose spheres gain most s electrons in r²SCAN. Beside an H, those must also match the metals that hold the electrons in our DFT code. If that leaves no O or no metal, the most changed one is added, which is that within 4 Å whose 1s level the defect moves most, up or down. In, Ga and Zn count as bonded to O within 2.65, 2.35 and 2.5 Å, and to H within 2.45, 2.2 and 2.25, and H to O within 1.3. Against PySCF's r²SCAN with all electrons in 11 small molecules, the gradients at In, Ga and Zn were on average 10 to 12% too small with the usual potentials, and 2 to 4% with semicore ones, which free the next s and p shells. With either they were about 4% too small at O, and 3% too large at H. In four cells of amorphous InGaZnO₄, semicore potentials raised In's by 10%, Ga's by 9% and Zn's by 4%. No value here is corrected for that. In five defects' cells with the usual potentials, a cutoff of 600 eV or four k-points moved an element's in r²SCAN by under 1% on average. No larger cell was tried, and no second code has repeated a film. Against seven measured couplings of Zn, Ga and O in crystalline oxides and hydroxides, r²SCAN's median miss was 20%, which misses our bar of 15%, LAK's 20% and HSE06's 18%. r²SCAN's were 20 to 26% too small at three Ga, 43% at the one Zn, and up to 17% too large at three O. With semicore potentials, which we tried afterwards, its median miss was 18%. We found none at In or H, or in a film."], "members": [{"member": "cell 1, site 162, O 135 (InGa3)", "r²SCAN": 4.31, "LAK": 4.14, "HSE06": 4.38}, {"r²SCAN": 4.98, "LAK": 4.74, "HSE06": 5.13}, {"member": "cell 1, site 82, O 102 (InGaZn)", "note": "Its form leaves a lasting rearrangement of the film.", "r²SCAN": 3.91, "LAK": 3.75, "HSE06": 4.06}, {"note": "Its form leaves a lasting rearrangement of the film.", "LAK": 3.27, "HSE06": 3.62}, {"member": "cell 2, site 117, O 168 (InGa2Zn)", "r²SCAN": 3.12, "LAK": 2.94}, {"note": "Its form leaves a lasting rearrangement of the film.", "r²SCAN": 5.51, "LAK": 5.19, "HSE06": 5.68}, {"member": "cell 2, site 158, O 154 (In2GaZn)", "r²SCAN": 2.95, "LAK": 2.85}, {"member": "cell 2, site 93, O 86 (In2Ga)", "r²SCAN": 5.03, "LAK": 4.77}, {"note": "Its form leaves a lasting rearrangement of the film. Its form lies over another that a wider search found at its site."}, {"member": "cell 3, site 127, O 92 (Ga3)", "note": "Its form leaves a lasting rearrangement of the film. Its form lies over another that a wider search found at its site.", "r²SCAN": 5.42, "LAK": 5.24, "HSE06": 5.47}, {"member": "cell 3, site 127, from a later search, O 83 (InGa2)", "note": "Its form leaves a lasting rearrangement of the film.", "r²SCAN": 5.0, "LAK": 4.61, "HSE06": 5.24}, {"note": "Its form leaves a lasting rearrangement of the film. Its form lies over another that a wider search found at its site.", "r²SCAN": 5.19, "LAK": 4.87, "HSE06": 5.41}, {"note": "Its form leaves a lasting rearrangement of the film.", "r²SCAN": 4.25, "LAK": 3.93, "HSE06": 4.53}, {"note": "Its form lies over another that a wider search found at its site."}, {"member": "cell 4, site 163, O 162 (In2Ga)", "r²SCAN": 4.45, "LAK": 4.13, "HSE06": 4.71}, {"note": "Its form leaves a lasting rearrangement of the film.", "r²SCAN": 1.46, "LAK": 1.36, "HSE06": 1.59}, {"member": "cell 4, site 97, O 77 (In3Ga)", "note": "Its form leaves a lasting rearrangement of the film.", "r²SCAN": 2.31, "LAK": 2.15, "HSE06": 2.45}, {"member": "cell 5, site 122, O 168 (In2GaZn)", "note": "Its form leaves a lasting rearrangement of the film.", "r²SCAN": 3.62, "LAK": 3.43, "HSE06": 3.82}, {"r²SCAN": 3.08, "LAK": 2.89, "HSE06": 3.21}, {"member": "cell 5, site 98, O 79 (In3Ga)"}, {"member": "cell 6, site 116, O 126 (In2Ga)", "note": "Its form leaves a lasting rearrangement of the film.", "r²SCAN": 5.14, "HSE06": 5.31}, {"member": "cell 6, site 147, O 91 (InGa2)", "r²SCAN": 5.45, "LAK": 5.12, "HSE06": 5.64}, {"member": "cell 6, site 72, O 85 (InGa2Zn)", "note": "Its form leaves a lasting rearrangement of the film.", "r²SCAN": 2.2, "LAK": 2.03, "HSE06": 2.34}, {"member": "cell 7, site 124, O 148 (InGa2)", "r²SCAN": 5.95, "LAK": 5.55, "HSE06": 6.23}, {"r²SCAN": 5.78, "LAK": 5.24, "HSE06": 6.11}, {"member": "cell 7, site 93, O 128 (In2Ga)", "note": "Its form lies over another that a wider search found at its site.", "r²SCAN": 6.27, "LAK": 5.85, "HSE06": 6.51}, {"member": "cell 7, site 93, from a later search, O 153 (Ga2Zn)", "r²SCAN": 5.11, "LAK": 4.77, "HSE06": 5.25}, {"member": "cell 7, site 98, O 87 (InGa2)", "r²SCAN": 5.27, "LAK": 4.89, "HSE06": 5.52}, {"member": "cell 8, site 117, O 92 (InGa2Zn)", "note": "Its form leaves a lasting rearrangement of the film.", "r²SCAN": 2.21, "LAK": 2.06, "HSE06": 2.37}, {"note": "Its form leaves a lasting rearrangement of the film. Its form lies over another that a wider search found at its site.", "r²SCAN": 2.13, "LAK": 2.04, "HSE06": 2.24}, {"r²SCAN": 2.56, "LAK": 2.53, "HSE06": 2.57}, {"r²SCAN": 2.94, "HSE06": 3.1}]}, {"quantity": "the size of ¹¹⁵In's C_Q at a metal with a share of the trapped electrons at charge 0, in MHz", "methods_and_checks": ["Plane-wave PAW DFT in VASP 6.6.1, with the potentials In_d, Ga_d_GW, Zn, O and H, at 450 eV, in a periodic amorphous cell of about 72 metal atoms, made self-consistent at the one k-point (¼, ¼, ¼). Each run begins with a rough one in PBEsol, which in a charged cell gives a BRMIX warning, as it starts from neutral atoms. Every run is a single point at a structure that r²SCAN relaxed in our DFT code, in a cell that a learned potential had quenched. A defect's structure is a minimum from a search about one site. It needn't be the lowest there, nor its charge the stable one. Its O are matched to the perfect film's by the least movement, which also names any vacant site, and a distance from the defect is from the nearest of that site and its H. r²SCAN and LAK are meta-GGAs, and HSE06 is a screened hybrid. A quadrupole coupling, as NMR sees it, is C_Q = eQV_zz/h, where V_zz is the largest principal value in size of the electric field gradient at the nucleus, with the atoms at rest and no spin. η is that tensor's asymmetry, from 0 to 1, and near 1 the sign of C_Q means little. Phys. 116, 1328, 2018), the last good to 8%. The cores are frozen, so their polarisation is left out. The atoms described are any H, any hydroxyl's O, the nearest metal to any H on metal and, where electrons are trapped, the nearby metal or pair of metals whose spheres gain most s electrons in r²SCAN. Beside an H, those must also match the metals that hold the electrons in our DFT code. If that leaves no O or no metal, the most changed one is added, which is that within 4 Å whose 1s level the defect moves most, up or down. In, Ga and Zn count as bonded to O within 2.65, 2.35 and 2.5 Å, and to H within 2.45, 2.2 and 2.25, and H to O within 1.3. Against PySCF's r²SCAN with all electrons in 11 small molecules, the gradients at In, Ga and Zn were on average 10 to 12% too small with the usual potentials, and 2 to 4% with semicore ones, which free the next s and p shells. With either they were about 4% too small at O, and 3% too large at H. In four cells of amorphous InGaZnO₄, semicore potentials raised In's by 10%, Ga's by 9% and Zn's by 4%. No value here is corrected for that. In five defects' cells with the usual potentials, a cutoff of 600 eV or four k-points moved an element's in r²SCAN by under 1% on average. No larger cell was tried, and no second code has repeated a film. Against seven measured couplings of Zn, Ga and O in crystalline oxides and hydroxides, r²SCAN's median miss was 20%, which misses our bar of 15%, LAK's 20% and HSE06's 18%. r²SCAN's were 20 to 26% too small at three Ga, 43% at the one Zn, and up to 17% too large at three O. With semicore potentials, which we tried afterwards, its median miss was 18%. We found none at In or H, or in a film."], "members": [{"r²SCAN": 281.0, "LAK": 298.0, "HSE06": 309.0}, {"member": "cell 1, site 82, In 14 (4 O)", "r²SCAN": 255.0, "LAK": 257.0, "HSE06": 267.0}, {"member": "cell 1, site 86, In 8 (3 O)", "r²SCAN": 283.0, "LAK": 296.0, "HSE06": 302.0}, {"member": "cell 2, site 132, In 16 (4 O)", "r²SCAN": 280.0, "LAK": 292.0, "HSE06": 300.0}, {"member": "cell 2, site 158, In 23 (4 O)", "note": "Its form is shallow in r²SCAN, and may ionise in a larger cell.", "r²SCAN": 98.0, "LAK": 102.0, "HSE06": 105.0}, {"member": "cell 2, site 93, In 9 (4 O)", "r²SCAN": 339.0, "LAK": 340.0, "HSE06": 355.0}, {"member": "cell 3, site 127, In 4 (4 O)", "r²SCAN": 205.0}, {"r²SCAN": 184.0, "LAK": 197.0, "HSE06": 201.0}, {"r²SCAN": 161.0, "LAK": 155.0}, {"member": "cell 4, site 163, In 0 (3 O)", "r²SCAN": 422.0, "LAK": 434.0, "HSE06": 444.0}, {"member": "cell 4, site 168, In 21 (3 O)", "r²SCAN": 381.0, "LAK": 390.0, "HSE06": 407.0}, {"member": "cell 4, site 97, In 22 (4 O)", "r²SCAN": 275.0, "LAK": 279.0, "HSE06": 293.0}, {"member": "cell 4, site 97, In 8 (5 O)", "r²SCAN": 232.0, "LAK": 241.0, "HSE06": 250.0}, {"r²SCAN": 143.0}, {"r²SCAN": 226.0, "LAK": 234.0, "HSE06": 249.0}, {"member": "cell 5, site 98, In 11 (4 O)", "r²SCAN": 267.0, "LAK": 272.0, "HSE06": 284.0}, {"member": "cell 5, site 98, In 3 (3 O)", "r²SCAN": 292.0, "LAK": 308.0, "HSE06": 314.0}, {"member": "cell 6, site 147, In 2 (5 O)", "r²SCAN": 92.0, "LAK": 98.0}, {"member": "cell 7, site 124, In 19 (3 O)", "note": "Its form leaves a lasting rearrangement of the film.", "r²SCAN": 333.0, "LAK": 341.0, "HSE06": 357.0}, {"member": "cell 7, site 93, In 0 (4 O)", "r²SCAN": 166.0, "HSE06": 173.0}, {"member": "cell 7, site 93, In 10 (3 O)", "r²SCAN": 195.0, "LAK": 209.0, "HSE06": 210.0}, {"member": "cell 8, site 117, In 14 (5 O)", "r²SCAN": 314.0, "LAK": 325.0, "HSE06": 335.0}, {"note": "Its form leaves a lasting rearrangement of the film.", "r²SCAN": 342.0, "LAK": 350.0, "HSE06": 365.0}, {"r²SCAN": 193.0, "LAK": 198.0, "HSE06": 209.0}, {"r²SCAN": 242.0, "LAK": 246.0, "HSE06": 260.0}]}, {"quantity": "the size of ¹¹⁵In's C_Q at the most changed metal within 4 Å at charge +2, in MHz", "methods_and_checks": ["Plane-wave PAW DFT in VASP 6.6.1, with the potentials In_d, Ga_d_GW, Zn, O and H, at 450 eV, in a periodic amorphous cell of about 72 metal atoms, made self-consistent at the one k-point (¼, ¼, ¼). Each run begins with a rough one in PBEsol, which in a charged cell gives a BRMIX warning, as it starts from neutral atoms. Every run is a single point at a structure that r²SCAN relaxed in our DFT code, in a cell that a learned potential had quenched. A defect's structure is a minimum from a search about one site. It needn't be the lowest there, nor its charge the stable one. Its O are matched to the perfect film's by the least movement, which also names any vacant site, and a distance from the defect is from the nearest of that site and its H. r²SCAN and LAK are meta-GGAs, and HSE06 is a screened hybrid. A quadrupole coupling, as NMR sees it, is C_Q = eQV_zz/h, where V_zz is the largest principal value in size of the electric field gradient at the nucleus, with the atoms at rest and no spin. η is that tensor's asymmetry, from 0 to 1, and near 1 the sign of C_Q means little. Phys. 116, 1328, 2018), the last good to 8%. The cores are frozen, so their polarisation is left out. The atoms described are any H, any hydroxyl's O, the nearest metal to any H on metal and, where electrons are trapped, the nearby metal or pair of metals whose spheres gain most s electrons in r²SCAN. Beside an H, those must also match the metals that hold the electrons in our DFT code. If that leaves no O or no metal, the most changed one is added, which is that within 4 Å whose 1s level the defect moves most, up or down. In, Ga and Zn count as bonded to O within 2.65, 2.35 and 2.5 Å, and to H within 2.45, 2.2 and 2.25, and H to O within 1.3. Against PySCF's r²SCAN with all electrons in 11 small molecules, the gradients at In, Ga and Zn were on average 10 to 12% too small with the usual potentials, and 2 to 4% with semicore ones, which free the next s and p shells. With either they were about 4% too small at O, and 3% too large at H. In four cells of amorphous InGaZnO₄, semicore potentials raised In's by 10%, Ga's by 9% and Zn's by 4%. No value here is corrected for that. In five defects' cells with the usual potentials, a cutoff of 600 eV or four k-points moved an element's in r²SCAN by under 1% on average. No larger cell was tried, and no second code has repeated a film. Against seven measured couplings of Zn, Ga and O in crystalline oxides and hydroxides, r²SCAN's median miss was 20%, which misses our bar of 15%, LAK's 20% and HSE06's 18%. r²SCAN's were 20 to 26% too small at three Ga, 43% at the one Zn, and up to 17% too large at three O. With semicore potentials, which we tried afterwards, its median miss was 18%. We found none at In or H, or in a film."], "members": [{"member": "cell 1, site 82, In 12 (5 O)", "note": "Its form leaves a lasting rearrangement of the film.", "r²SCAN": 320.0, "LAK": 316.0, "HSE06": 338.0}, {"member": "cell 1, site 86, In 8 (5 O)", "note": "Its form leaves a lasting rearrangement of the film.", "r²SCAN": 307.0, "LAK": 303.0, "HSE06": 326.0}, {"note": "Its form leaves a lasting rearrangement of the film. Its form lies over another that a wider search found at its site.", "r²SCAN": 201.0, "LAK": 197.0, "HSE06": 211.0}, {"note": "Its form lies over another that a wider search found at its site."}, {"member": "cell 4, site 163, In 0 (4 O)", "r²SCAN": 295.0, "LAK": 292.0, "HSE06": 317.0}, {"member": "cell 4, site 97, In 1 (4 O)", "note": "Its form leaves a lasting rearrangement of the film.", "r²SCAN": 196.0, "LAK": 193.0, "HSE06": 210.0}, {"member": "cell 5, site 98, In 8 (5 O)", "r²SCAN": 254.0, "LAK": 251.0, "HSE06": 268.0}, {"member": "cell 7, site 124, In 19 (5 O)", "r²SCAN": 181.0, "LAK": 178.0, "HSE06": 190.0}, {"r²SCAN": 272.0, "LAK": 268.0}, {"member": "cell 7, site 93, In 3 (4 O)", "note": "Its form lies over another that a wider search found at its site.", "r²SCAN": 300.0, "LAK": 294.0, "HSE06": 315.0}, {"note": "Its form leaves a lasting rearrangement of the film. Its form lies over another that a wider search found at its site.", "r²SCAN": 666.0, "LAK": 654.0, "HSE06": 700.0}, {"r²SCAN": 214.0, "HSE06": 229.0}, {"r²SCAN": 312.0, "LAK": 306.0, "HSE06": 325.0}]}, {"quantity": "the size of ⁶⁷Zn's C_Q at a metal with a share of the trapped electrons at charge 0, in MHz", "methods_and_checks": ["Plane-wave PAW DFT in VASP 6.6.1, with the potentials In_d, Ga_d_GW, Zn, O and H, at 450 eV, in a periodic amorphous cell of about 72 metal atoms, made self-consistent at the one k-point (¼, ¼, ¼). Each run begins with a rough one in PBEsol, which in a charged cell gives a BRMIX warning, as it starts from neutral atoms. Every run is a single point at a structure that r²SCAN relaxed in our DFT code, in a cell that a learned potential had quenched. A defect's structure is a minimum from a search about one site. It needn't be the lowest there, nor its charge the stable one. Its O are matched to the perfect film's by the least movement, which also names any vacant site, and a distance from the defect is from the nearest of that site and its H. r²SCAN and LAK are meta-GGAs, and HSE06 is a screened hybrid. A quadrupole coupling, as NMR sees it, is C_Q = eQV_zz/h, where V_zz is the largest principal value in size of the electric field gradient at the nucleus, with the atoms at rest and no spin. η is that tensor's asymmetry, from 0 to 1, and near 1 the sign of C_Q means little. Phys. 116, 1328, 2018), the last good to 8%. The cores are frozen, so their polarisation is left out. The atoms described are any H, any hydroxyl's O, the nearest metal to any H on metal and, where electrons are trapped, the nearby metal or pair of metals whose spheres gain most s electrons in r²SCAN. Beside an H, those must also match the metals that hold the electrons in our DFT code. If that leaves no O or no metal, the most changed one is added, which is that within 4 Å whose 1s level the defect moves most, up or down. In, Ga and Zn count as bonded to O within 2.65, 2.35 and 2.5 Å, and to H within 2.45, 2.2 and 2.25, and H to O within 1.3. Against PySCF's r²SCAN with all electrons in 11 small molecules, the gradients at In, Ga and Zn were on average 10 to 12% too small with the usual potentials, and 2 to 4% with semicore ones, which free the next s and p shells. With either they were about 4% too small at O, and 3% too large at H. In four cells of amorphous InGaZnO₄, semicore potentials raised In's by 10%, Ga's by 9% and Zn's by 4%. No value here is corrected for that. In five defects' cells with the usual potentials, a cutoff of 600 eV or four k-points moved an element's in r²SCAN by under 1% on average. No larger cell was tried, and no second code has repeated a film. Against seven measured couplings of Zn, Ga and O in crystalline oxides and hydroxides, r²SCAN's median miss was 20%, which misses our bar of 15%, LAK's 20% and HSE06's 18%. r²SCAN's were 20 to 26% too small at three Ga, 43% at the one Zn, and up to 17% too large at three O. With semicore potentials, which we tried afterwards, its median miss was 18%. We found none at In or H, or in a film."], "members": [{"r²SCAN": 25.3, "LAK": 26.0, "HSE06": 26.9}, {"member": "cell 4, site 163, Zn 68 (3 O)", "HSE06": 18.1}, {"HSE06": 23.4}]}, {"quantity": "the size of ⁶⁷Zn's C_Q at the most changed metal within 4 Å at charge +2, in MHz", "methods_and_checks": ["Plane-wave PAW DFT in VASP 6.6.1, with the potentials In_d, Ga_d_GW, Zn, O and H, at 450 eV, in a periodic amorphous cell of about 72 metal atoms, made self-consistent at the one k-point (¼, ¼, ¼). Each run begins with a rough one in PBEsol, which in a charged cell gives a BRMIX warning, as it starts from neutral atoms. Every run is a single point at a structure that r²SCAN relaxed in our DFT code, in a cell that a learned potential had quenched. A defect's structure is a minimum from a search about one site. It needn't be the lowest there, nor its charge the stable one. Its O are matched to the perfect film's by the least movement, which also names any vacant site, and a distance from the defect is from the nearest of that site and its H. r²SCAN and LAK are meta-GGAs, and HSE06 is a screened hybrid. A quadrupole coupling, as NMR sees it, is C_Q = eQV_zz/h, where V_zz is the largest principal value in size of the electric field gradient at the nucleus, with the atoms at rest and no spin. η is that tensor's asymmetry, from 0 to 1, and near 1 the sign of C_Q means little. Phys. 116, 1328, 2018), the last good to 8%. The cores are frozen, so their polarisation is left out. The atoms described are any H, any hydroxyl's O, the nearest metal to any H on metal and, where electrons are trapped, the nearby metal or pair of metals whose spheres gain most s electrons in r²SCAN. Beside an H, those must also match the metals that hold the electrons in our DFT code. If that leaves no O or no metal, the most changed one is added, which is that within 4 Å whose 1s level the defect moves most, up or down. In, Ga and Zn count as bonded to O within 2.65, 2.35 and 2.5 Å, and to H within 2.45, 2.2 and 2.25, and H to O within 1.3. Against PySCF's r²SCAN with all electrons in 11 small molecules, the gradients at In, Ga and Zn were on average 10 to 12% too small with the usual potentials, and 2 to 4% with semicore ones, which free the next s and p shells. With either they were about 4% too small at O, and 3% too large at H. In four cells of amorphous InGaZnO₄, semicore potentials raised In's by 10%, Ga's by 9% and Zn's by 4%. No value here is corrected for that. In five defects' cells with the usual potentials, a cutoff of 600 eV or four k-points moved an element's in r²SCAN by under 1% on average. No larger cell was tried, and no second code has repeated a film. Against seven measured couplings of Zn, Ga and O in crystalline oxides and hydroxides, r²SCAN's median miss was 20%, which misses our bar of 15%, LAK's 20% and HSE06's 18%. r²SCAN's were 20 to 26% too small at three Ga, 43% at the one Zn, and up to 17% too large at three O. With semicore potentials, which we tried afterwards, its median miss was 18%. We found none at In or H, or in a film."], "members": [{"r²SCAN": 26.7, "LAK": 27.1, "HSE06": 27.2}, {"member": "cell 6, site 72, Zn 60 (4 O)", "note": "Its form leaves a lasting rearrangement of the film.", "LAK": 17.6, "HSE06": 18.1}, {"member": "cell 7, site 93, from a later search, Zn 71 (4 O)", "r²SCAN": 25.0, "LAK": 25.2, "HSE06": 26.2}, {"member": "cell 8, site 117, Zn 62 (4 O)", "note": "Its form leaves a lasting rearrangement of the film.", "r²SCAN": 22.1, "LAK": 22.5, "HSE06": 22.5}]}]}